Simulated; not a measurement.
{"formula": "Sc6TiIn5", "space_group": "Cmmm", "property": "magnetic ground state among collinear orders", "method": {"name": "r²SCAN", "program": "dft", "known_error": "On metals with no moment on V to Ni or in an f shell in our tests, it told rightly whether a magnet has a net moment or is an antiferromagnet in 4 of 7, gave moments to 7 of 18 that have no magnetic order, and made weak magnets' moments several times too large. Its competing phases and elements may have used one too. Put on one zero, their energies agreed within 0.13 meV per atom in nine of ten, but about one magnetic run in fifty ended in another state."}, "notes": ["The moments are spins alone, and a site's is that within a sphere whose radius is about 0.4 of its atom's shortest bond.", "A label such as Sc1 counts that element's sites, in the structure's order.", "r²SCAN can give a metal moments that are too large, or that the real one lacks, and can choose the wrong order."], "caution": "Some of these results are doubtful; see the notes after them.", "values": {"magnetic_order": "ferromagnetic", "kind_of_order_is_decided_in_this_method": true, "net_moment_μB_per_formula_unit": 3.63, "magnetisation_T": 0.16, "site_moments_μB": {"Sc1": 0.24, "Sc2": 0.13, "Ti": 1.75, "In1": -0.04, "In2": -0.05}, "spin_polarisation_at_fermi_level_percent": -17, "list_of_orders": [{"order": "parallel spins", "energy_meV_per_magnetic_atom": 0}, {"order": "spins opposed in none of the Ti–Ti pairs at 5.00 Å, all at 7.05 Å and all at 7.94 Å", "energy_meV_per_magnetic_atom": 11.0}, {"order": "spins opposed in none of the Ti–Ti pairs at 5.00 Å, half at 7.05 Å and none at 7.94 Å", "energy_meV_per_magnetic_atom": 11.7}, {"order": "spins opposed in none of the Ti–Ti pairs at 5.00 Å, none at 7.05 Å and all at 7.94 Å", "energy_meV_per_magnetic_atom": 13.5}, {"order": "spins opposed in all of the Ti–Ti pairs at 5.00 Å, none at 7.05 Å and half at 7.94 Å", "energy_meV_per_magnetic_atom": 30}]}, "structure": {"cell": {"a": 4.997, "b": 15.077, "c": 7.055}, "sites": [["Sc", "4k", 0, 0, 0.2571], ["Sc", "8n", 0, 0.3326, 0.2438], ["Ti", "2b", 0.5, 0, 0], ["In", "2c", 0.5, 0, 0.5], ["In", "4i", 0, 0.155, 0], ["In", "4j", 0, 0.1687, 0.5]], "relaxed_in": "r²SCAN", "starting_structure": "a calculated one from the Alexandria database"}, "ground_state": {"method": "r²SCAN", "program": "dft", "energy_above_hull_meV_per_atom": 3}, "notes_on_the_results": {"notes": ["By their coarse meshes of k-points, the list's energies can be several meV off.", "The polarisation is averaged over about 0.1 eV, and is negative since it favours the minority spin.", "This is the lowest state found from eight collinear starts. The list's distances and energies, per Ti, are from rougher runs with fewer k-points, on the structure relaxed from parallel spins. With the full k-points, and relaxed only where that promised a gain, the best other state of short period lies 18.1 meV per Ti higher. An order that turns over less often, as with two layers up and two down, or unevenly, as with one spin in four, lies closer to parallel spins, at +13.5 meV per Ti with the full k-points, but isn't counted as the best other state. The list leaves out further states, from +23 up."]}}